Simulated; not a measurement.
{"material": "amorphous Si₁₂Te₄₉Se₃₉", "nominal_atomic_percent": {"Se": 39.0, "Si": 12.0, "Te": 49.0}, "how_its_cells_were_made": "A learned potential (a NEP) cooled 6 melts of about 100 atoms (starting temperature 1200 K) at 0.7 K/ps, under 0.3 GPa, and another, PET-MAD, annealed them. VASP, in r²SCAN+rVV10 without spin, then relaxed each glass's atoms and volume at 0 K. The melts were cooled under a load, which was chosen to bring six trial glasses near their measured densities. So fast a quench leaves more disorder than a real glass has, and the composition may really crystallise or unmix.", "cell": "Number 1 of 6. One cell's values scatter about the glass's.", "atoms_in_the_cell": {"Se": 39, "Si": 12, "Te": 49}, "structure": {"method": "A learned potential's quench, last relaxed in r²SCAN+rVV10 by our DFT code.", "cubic_cell_side_angstrom": 14.981, "positions_angstrom": {"Se": [[11.76, 5.65, 14.47], [11.85, 12.65, 2.91], [3.06, 7.02, 14.12], [4.92, 8.12, 3.37], [6.98, 13.01, 12.39], [1.88, 6.59, 8.53], [4.79, 11.9, 4.2], [3.14, 8.44, 11.26], [2.14, 10.26, 2.68], [3.97, 11.81, 0.35], [14.55, 14.5, 4.0], [8.32, 7.13, 3.44], [11.68, 2.03, 12.48], [10.1, 13.85, 10.22], [4.12, 3.66, 7.02], [0.17, 13.91, 9.06], [13.11, 0.94, 13.95], [11.17, 1.17, 4.27], [6.53, 14.03, 2.11], [6.42, 6.0, 0.46], [5.59, 4.55, 3.86], [1.13, 8.33, 5.7], [14.18, 7.08, 11.28], [14.97, 9.9, 9.1], [0.41, 2.63, 11.55], [10.51, 9.57, 5.12], [13.49, 7.01, 7.5], [8.48, 12.9, 5.19], [3.55, 10.09, 7.87], [6.91, 4.94, 11.27], [0.84, 11.8, 5.97], [13.7, 10.06, 3.25], [6.82, 9.63, 6.05], [14.94, 9.09, 14.73], [7.86, 10.5, 2.48], [2.66, 14.42, 2.25], [12.07, 13.18, 6.53], [14.96, 12.52, 0.47], [9.47, 11.07, 8.21]], "Si": [[4.46, 13.03, 2.24], [2.16, 13.22, 0.31], [8.8, 10.78, 6.06], [0.68, 10.13, 4.41], [14.9, 7.6, 9.27], [6.97, 12.31, 3.58], [3.5, 8.11, 9.05], [6.26, 6.38, 2.72], [6.99, 8.93, 3.89], [12.32, 14.25, 4.53], [0.19, 10.48, 1.53], [1.34, 10.0, 7.27]], "Te": [[14.15, 13.58, 11.41], [13.83, 3.92, 2.84], [3.27, 14.68, 7.04], [10.5, 1.82, 6.94], [12.46, 1.44, 1.49], [2.33, 6.21, 1.54], [8.74, 9.18, 13.45], [4.11, 2.17, 10.87], [4.61, 1.47, 5.43], [5.34, 8.1, 14.48], [11.38, 7.71, 8.75], [8.88, 14.7, 12.29], [7.36, 1.43, 6.09], [13.09, 0.1, 7.97], [2.06, 11.92, 11.78], [7.06, 0.49, 8.72], [7.4, 11.4, 14.33], [5.48, 13.33, 8.07], [2.24, 2.02, 0.04], [9.94, 7.45, 6.46], [11.19, 12.5, 14.0], [7.44, 3.04, 2.77], [7.27, 10.76, 9.5], [5.61, 6.84, 8.47], [4.99, 2.54, 0.94], [9.76, 1.61, 0.86], [13.8, 3.43, 8.96], [0.3, 1.34, 5.65], [9.92, 13.47, 1.45], [12.09, 4.14, 6.95], [9.8, 2.45, 9.75], [10.42, 5.79, 12.21], [8.19, 3.55, 13.05], [2.52, 2.93, 8.73], [1.78, 2.71, 3.64], [11.29, 5.03, 3.35], [12.93, 4.26, 11.63], [1.46, 4.07, 13.3], [4.51, 10.52, 11.78], [9.82, 4.65, 1.01], [2.4, 14.43, 13.08], [7.22, 8.14, 10.32], [14.67, 6.82, 0.93], [6.31, 1.52, 13.74], [8.97, 5.05, 9.51], [11.91, 12.1, 10.85], [11.31, 9.84, 14.44], [0.96, 5.16, 4.49], [4.02, 4.62, 12.1]]}}, "density": {"method": "The volume that VASP's r²SCAN+rVV10 gave after the learned potential's quench.", "known_error": "It was about 4% under the measured density in 32 chalcogenide glasses and films.", "g_per_cm3": 4.78}, "thermal_conductivity": {"method": "Calculated by the harmonic theory of Allen and Feldman, in r²SCAN+rVV10 without spin, by our plane-wave PAW DFT code. That relaxed the cell's atoms again at its volume, to 0.003 eV/Å, and found its force constants by perturbation theory, at 300 eV and Γ. They were interpolated to 4×4×4 wavevectors, with the long-ranged forces of the Born charges. A mode's diffusivity sums its couplings to the others by the heat flux, and we gave that sum's delta function a Gaussian's standard deviation of 0.32 meV, which is four spacings of the lower half of the modes. The modes have Bose–Einstein statistics, and the structure is frozen at every temperature. Anharmonicity, the long free paths of sound waves, any electrons' heat and a film's interfaces are left out.", "known_error": "It usually reads low, and it failed its check on changes. For about 35 chalcogenide glasses and films at room temperature, it gave a median of about 0.75 of the measured value, and 0.6 to 1.15 for eight in ten. Most bulk selenides read about 0.7, as did Ge₂Sb₂Te₅, the best-measured film, while one laboratory's films and two Te-rich glasses mostly read high. It followed the changes among bulk Ge–Ga–Se glasses, but among like tellurides it did worse than assuming none. Other temperatures are unchecked, and many such glasses soften or crystallise below 600 K.", "at_300_k_w_per_m_k": 0.122, "along_x_y_and_z_at_300_k_w_per_m_k": [0.129, 0.107, 0.13], "by_temperature_w_per_m_k": {"100 K": 0.114, "150 K": 0.119, "200 K": 0.121, "250 K": 0.121, "300 K": 0.122, "400 K": 0.123, "500 K": 0.123, "600 K": 0.123}}, "dielectric_response": {"method": "Perturbation theory in r²SCAN+rVV10 by our DFT code, on one shifted k-point, with the ions' part from the harmonic modes at Γ. One soft mode can dominate that part in a cell.", "known_error": "These weren't checked against measurements, and defect levels in a quenched cell's gap can inflate them. In 99 chalcogenide cells the electronic constant was a median 6% above that of a method in VASP, and the static one 9%. In this cell, the program warned that the k-points may be too few for this response.", "electronic_dielectric_constant": 11.9, "static_dielectric_constant": 25.1, "mean_born_charges_e": {"Se": -1.41, "Si": 2.56, "Te": 0.49}}, "run_times": ["r²SCAN+rVV10 relaxation, perturbation theory with a field and Allen–Feldman sums in our DFT code (100 atoms): 2,825 s on 16 vCPUs (AMD EPYC)."]}